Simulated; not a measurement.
{"material": "amorphous P₀.₉Ca₀.₁O₂.₃₅ on GaN", "family": "amorphous insulators on GaN and silicon carbide", "design": {"channel": "GaN", "host": "P", "guest": "Ca", "share": 0.1, "nitrogen": 0}, "what": "one periodic stack of amorphous P₀.₉Ca₀.₁O₂.₃₅ and GaN(0001), with two interfaces", "formula": "Ca3Ga120H18N120O87P30", "method": "Quenched from the melt with the learned potential PET-MAD, and partly relaxed in r²SCAN with the channel's inner planes held. The barriers use this stack's line-up, HSE06 edges for the channel, and dielectric-dependent PBE0 edges for the vibrating glass. The channel is two mirrored halves, whose backs are capped with hydrogen and face each other across a gap.", "check_against_measurements": {"summary": "Barriers for holes were compared with 18 photoemission values from three groups, mostly of simple oxides on GaN. A change of insulator within one group's values was 0.63 eV off, against 1.03 eV for predicting no change, but among the metal oxides alone it was hardly better than predicting no change. Barriers for electrons failed the same check (1.6 eV off, no better than no change), and oxynitrides, the interface's own dipole and the other properties are unchecked.", "properties": {"barrier for holes": {"bar": "missed, with an error in a change of 0.63 eV, where 0.5 was allowed and predicting no change gives 1.03", "least_change_taken_as_resolved": "0.65 eV"}}, "failed": {"barrier for electrons": "an error in a change of 1.63 eV, against a bar of 0.50 and 1.60 for predicting no change"}}, "known_limit": "Against 12 measured cases on GaN and SiC, ten of this method's conduction edges were within about 0.8 eV, as often high as low. MgO's was about 3 eV too low, and that of an oxide of Al and Ti 1.5 eV too high. So a change in the barrier for electrons between insulators was no better than predicting none.", "caveats": ["By our own rule, a cell is partly crystallised if its cations' strongest Bragg peak is over half a perfect crystal's. Glassy ones have 0.15 to 0.4 of it, and some lie between.", "The hybrid's gaps of these glasses can miss those of real films by about 2 eV either way. Silica's is 9.9 eV against a measured 8.9 (Afanas'ev and Stesmans, 2000), and MgO's barriers on GaN are 2.3 eV for holes and 0.1 for electrons, against a measured 1.2 and 2.8 (Supardan and colleagues, 2019)."], "quench_ps": 14.4, "partly_crystallised": false, "strongest_bragg_peak_of_the_cations": 0.206, "barriers_ev": {"electrons": 4.375, "holes": 1.423}, "r2scan_gap_at_one_k_point_ev": 1.636, "largest_force_left_ev_angstrom": 0.113, "structure_from_learned_potential": {"lattice_angstrom": [[9.567, 5.524, 0.0], [-9.567, 5.524, 0.0], [0.0, 0.0, 50.016]], "sites_fractional": [["Ga", 0.0032, 0.4961, 0.5631], ["Ga", 0.1611, 0.8313, 0.5621], ["Ga", 0.0034, 0.9983, 0.5614], ["Ga", 0.1667, 0.3328, 0.5597], ["Ga", 0.3405, 0.6672, 0.5616], ["Ga", 0.3324, 0.1672, 0.5591], ["Ga", 0.5024, 0.4981, 0.5599], ["Ga", 0.6698, 0.8385, 0.558], ["Ga", 0.4991, 0.0014, 0.5593], ["Ga", 0.6669, 0.3289, 0.5614], ["Ga", 0.8273, 0.6659, 0.5617], ["Ga", 0.8429, 0.1712, 0.5619], ["N", 0.1704, 0.6668, 0.5505], ["N", 0.3289, 0.9972, 0.5482], ["N", 0.1661, 0.166, 0.5474], ["N", 0.3362, 0.5, 0.5483], ["N", 0.499, 0.8356, 0.5473], ["N", 0.5033, 0.331, 0.5474], ["N", 0.6644, 0.6684, 0.547], ["N", 0.8398, 0.0037, 0.5484], ["N", 0.6714, 0.165, 0.5484], ["N", 0.8344, 0.4993, 0.5505], ["N", 0.995, 0.8281, 0.5479], ["N", 0.002, 0.3354, 0.5466], ["Ga", 0.167, 0.6664, 0.5102], ["Ga", 0.3319, 0.9991, 0.509], ["Ga", 0.166, 0.1665, 0.5088], ["Ga", 0.3337, 0.5, 0.5092], ["Ga", 0.4992, 0.8333, 0.5085], ["Ga", 0.5008, 0.333, 0.5087], ["Ga", 0.6667, 0.6667, 0.5086], ["Ga", 0.8354, 0.0017, 0.5092], ["Ga", 0.6683, 0.1668, 0.5093], ["Ga", 0.8341, 0.5001, 0.5102], ["Ga", 0.9991, 0.8326, 0.5093], ["Ga", 0.9999, 0.3337, 0.5087], ["N", 0.0, 0.5, 0.4962], ["N", 0.1667, 0.8333, 0.4962], ["N", 0.0, 0.0, 0.4962], ["N", 0.1667, 0.3333, 0.4962], ["N", 0.3333, 0.6667, 0.4962], ["N", 0.3333, 0.1667, 0.4962], ["N", 0.5, 0.5, 0.4962], ["N", 0.6667, 0.8333, 0.4962], ["N", 0.5, 0.0, 0.4962], ["N", 0.6667, 0.3333, 0.4962], ["N", 0.8333, 0.6667, 0.4962], ["N", 0.8333, 0.1667, 0.4962], ["Ga", 0.0, 0.5, 0.4571], ["Ga", 0.1667, 0.8333, 0.4571], ["Ga", 0.0, 0.0, 0.4571], ["Ga", 0.1667, 0.3333, 0.4571], ["Ga", 0.3333, 0.6667, 0.4571], ["Ga", 0.3333, 0.1667, 0.4571], ["Ga", 0.5, 0.5, 0.4571], ["Ga", 0.6667, 0.8333, 0.4571], ["Ga", 0.5, 0.0, 0.4571], ["Ga", 0.6667, 0.3333, 0.4571], ["Ga", 0.8333, 0.6667, 0.4571], ["Ga", 0.8333, 0.1667, 0.4571], ["N", 0.1667, 0.6667, 0.4443], ["N", 0.3333, 1.0, 0.4443], ["N", 0.1667, 0.1667, 0.4443], ["N", 0.3333, 0.5, 0.4443], ["N", 0.5, 0.8333, 0.4443], ["N", 0.5, 0.3333, 0.4443], ["N", 0.6667, 0.6667, 0.4443], ["N", 0.8333, 1.0, 0.4443], ["N", 0.6667, 0.1667, 0.4443], ["N", 0.8333, 0.5, 0.4443], ["N", 0.0, 0.8333, 0.4443], ["N", 1.0, 0.3333, 0.4443], ["Ga", 0.1667, 0.6667, 0.4052], ["Ga", 0.3333, 1.0, 0.4052], ["Ga", 0.1667, 0.1667, 0.4052], ["Ga", 0.3333, 0.5, 0.4052], ["Ga", 0.5, 0.8333, 0.4052], ["Ga", 0.5, 0.3333, 0.4052], ["Ga", 0.6667, 0.6667, 0.4052], ["Ga", 0.8333, 1.0, 0.4052], ["Ga", 0.6667, 0.1667, 0.4052], ["Ga", 0.8333, 0.5, 0.4052], ["Ga", 0.0, 0.8333, 0.4052], ["Ga", 1.0, 0.3333, 0.4052], ["N", 0.0, 0.5, 0.3924], ["N", 0.1667, 0.8333, 0.3924], ["N", 0.0, 0.0, 0.3924], ["N", 0.1667, 0.3333, 0.3924], ["N", 0.3333, 0.6667, 0.3924], ["N", 0.3333, 0.1667, 0.3924], ["N", 0.5, 0.5, 0.3924], ["N", 0.6667, 0.8333, 0.3924], ["N", 0.5, 0.0, 0.3924], ["N", 0.6667, 0.3333, 0.3924], ["N", 0.8333, 0.6667, 0.3924], ["N", 0.8333, 0.1667, 0.3924], ["Ga", 0.0, 0.5, 0.3533], ["Ga", 0.1667, 0.8333, 0.3533], ["Ga", 0.0, 0.0, 0.3533], ["Ga", 0.1667, 0.3333, 0.3533], ["Ga", 0.3333, 0.6667, 0.3533], ["Ga", 0.3333, 0.1667, 0.3533], ["Ga", 0.5, 0.5, 0.3533], ["Ga", 0.6667, 0.8333, 0.3533], ["Ga", 0.5, 0.0, 0.3533], ["Ga", 0.6667, 0.3333, 0.3533], ["Ga", 0.8333, 0.6667, 0.3533], ["Ga", 0.8333, 0.1667, 0.3533], ["N", 0.1667, 0.6667, 0.3405], ["N", 0.3333, 1.0, 0.3405], ["N", 0.1667, 0.1667, 0.3405], ["N", 0.3333, 0.5, 0.3405], ["N", 0.5, 0.8333, 0.3405], ["N", 0.5, 0.3333, 0.3405], ["N", 0.6667, 0.6667, 0.3405], ["N", 0.8333, 1.0, 0.3405], ["N", 0.6667, 0.1667, 0.3405], ["N", 0.8333, 0.5, 0.3405], ["N", 0.0, 0.8333, 0.3405], ["N", 1.0, 0.3333, 0.3405], ["H", 0.3333, 1.0, 0.3201], ["H", 0.1667, 0.1667, 0.3201], ["H", 0.3333, 0.5, 0.3201], ["H", 0.5, 0.8333, 0.3201], ["H", 0.6667, 0.6667, 0.3201], ["H", 0.6667, 0.1667, 0.3201], ["H", 0.8333, 0.5, 0.3201], ["H", 0.0, 0.8333, 0.3201], ["H", 1.0, 0.3333, 0.3201], ["Ga", 0.0041, 0.4984, 1.0], ["Ga", 0.17, 0.8317, 0.0004], ["Ga", 0.9982, 0.9952, 0.9999], ["Ga", 0.1641, 0.3329, 0.9993], ["Ga", 0.3354, 0.6681, 0.0004], ["Ga", 0.3337, 0.1665, 0.0004], ["Ga", 0.5001, 0.4937, 0.9994], ["Ga", 0.6674, 0.8292, 0.0007], ["Ga", 0.4976, 0.9965, 0.0009], ["Ga", 0.6706, 0.3345, 0.0033], ["Ga", 0.8347, 0.6641, 0.0013], ["Ga", 0.8332, 0.1616, 0.0028], ["N", 0.1674, 0.6641, 0.0135], ["N", 0.3332, 0.0015, 0.0135], ["N", 0.1634, 0.165, 0.0117], ["N", 0.3344, 0.4985, 0.0116], ["N", 0.5043, 0.8328, 0.0134], ["N", 0.5015, 0.3305, 0.0136], ["N", 0.6643, 0.6601, 0.013], ["N", 0.8334, 0.9948, 0.0138], ["N", 0.6658, 0.1635, 0.0129], ["N", 0.8398, 0.5017, 0.0135], ["N", 0.0032, 0.8318, 0.0129], ["N", 0.9984, 0.3303, 0.0134], ["Ga", 0.1667, 0.6664, 0.0521], ["Ga", 0.3331, 0.0003, 0.0521], ["Ga", 0.1658, 0.1664, 0.0514], ["Ga", 0.3337, 0.5, 0.0513], ["Ga", 0.5008, 0.8332, 0.0521], ["Ga", 0.4996, 0.3331, 0.0524], ["Ga", 0.6659, 0.6654, 0.0519], ["Ga", 0.8335, 0.9986, 0.0524], ["Ga", 0.666, 0.1655, 0.0523], ["Ga", 0.8354, 0.5012, 0.0524], ["Ga", 0.0011, 0.8335, 0.0519], ["Ga", 0.0005, 0.3337, 0.0522], ["N", 0.0, 0.5, 0.0647], ["N", 0.1667, 0.8333, 0.0647], ["N", 0.0, 0.0, 0.0647], ["N", 0.1667, 0.3333, 0.0647], ["N", 0.3333, 0.6667, 0.0647], ["N", 0.3333, 0.1667, 0.0647], ["N", 0.5, 0.5, 0.0647], ["N", 0.6667, 0.8333, 0.0647], ["N", 0.5, 0.0, 0.0647], ["N", 0.6667, 0.3333, 0.0647], ["N", 0.8333, 0.6667, 0.0647], ["N", 0.8333, 0.1667, 0.0647], ["Ga", 0.0, 0.5, 0.1039], ["Ga", 0.1667, 0.8333, 0.1039], ["Ga", 0.0, 0.0, 0.1039], ["Ga", 0.1667, 0.3333, 0.1039], ["Ga", 0.3333, 0.6667, 0.1039], ["Ga", 0.3333, 0.1667, 0.1039], ["Ga", 0.5, 0.5, 0.1039], ["Ga", 0.6667, 0.8333, 0.1039], ["Ga", 0.5, 0.0, 0.1039], ["Ga", 0.6667, 0.3333, 0.1039], ["Ga", 0.8333, 0.6667, 0.1039], ["Ga", 0.8333, 0.1667, 0.1039], ["N", 0.1667, 0.6667, 0.1167], ["N", 0.3333, 1.0, 0.1167], ["N", 0.1667, 0.1667, 0.1167], ["N", 0.3333, 0.5, 0.1167], ["N", 0.5, 0.8333, 0.1167], ["N", 0.5, 0.3333, 0.1167], ["N", 0.6667, 0.6667, 0.1167], ["N", 0.8333, 1.0, 0.1167], ["N", 0.6667, 0.1667, 0.1167], ["N", 0.8333, 0.5, 0.1167], ["N", 0.0, 0.8333, 0.1167], ["N", 1.0, 0.3333, 0.1167], ["Ga", 0.1667, 0.6667, 0.1558], ["Ga", 0.3333, 1.0, 0.1558], ["Ga", 0.1667, 0.1667, 0.1558], ["Ga", 0.3333, 0.5, 0.1558], ["Ga", 0.5, 0.8333, 0.1558], ["Ga", 0.5, 0.3333, 0.1558], ["Ga", 0.6667, 0.6667, 0.1558], ["Ga", 0.8333, 1.0, 0.1558], ["Ga", 0.6667, 0.1667, 0.1558], ["Ga", 0.8333, 0.5, 0.1558], ["Ga", 0.0, 0.8333, 0.1558], ["Ga", 1.0, 0.3333, 0.1558], ["N", 0.0, 0.5, 0.1686], ["N", 0.1667, 0.8333, 0.1686], ["N", 0.0, 0.0, 0.1686], ["N", 0.1667, 0.3333, 0.1686], ["N", 0.3333, 0.6667, 0.1686], ["N", 0.3333, 0.1667, 0.1686], ["N", 0.5, 0.5, 0.1686], ["N", 0.6667, 0.8333, 0.1686], ["N", 0.5, 0.0, 0.1686], ["N", 0.6667, 0.3333, 0.1686], ["N", 0.8333, 0.6667, 0.1686], ["N", 0.8333, 0.1667, 0.1686], ["Ga", 0.0, 0.5, 0.2077], ["Ga", 0.1667, 0.8333, 0.2077], ["Ga", 0.0, 0.0, 0.2077], ["Ga", 0.1667, 0.3333, 0.2077], ["Ga", 0.3333, 0.6667, 0.2077], ["Ga", 0.3333, 0.1667, 0.2077], ["Ga", 0.5, 0.5, 0.2077], ["Ga", 0.6667, 0.8333, 0.2077], ["Ga", 0.5, 0.0, 0.2077], ["Ga", 0.6667, 0.3333, 0.2077], ["Ga", 0.8333, 0.6667, 0.2077], ["Ga", 0.8333, 0.1667, 0.2077], ["N", 0.1667, 0.6667, 0.2205], ["N", 0.3333, 1.0, 0.2205], ["N", 0.1667, 0.1667, 0.2205], ["N", 0.3333, 0.5, 0.2205], ["N", 0.5, 0.8333, 0.2205], ["N", 0.5, 0.3333, 0.2205], ["N", 0.6667, 0.6667, 0.2205], ["N", 0.8333, 1.0, 0.2205], ["N", 0.6667, 0.1667, 0.2205], ["N", 0.8333, 0.5, 0.2205], ["N", 0.0, 0.8333, 0.2205], ["N", 1.0, 0.3333, 0.2205], ["H", 0.3333, 1.0, 0.2409], ["H", 0.1667, 0.1667, 0.2409], ["H", 0.3333, 0.5, 0.2409], ["H", 0.5, 0.8333, 0.2409], ["H", 0.6667, 0.6667, 0.2409], ["H", 0.6667, 0.1667, 0.2409], ["H", 0.8333, 0.5, 0.2409], ["H", 0.0, 0.8333, 0.2409], ["H", 1.0, 0.3333, 0.2409], ["P", 0.5909, 0.7922, 0.7529], ["P", 0.296, 0.4485, 0.7965], ["O", 0.8916, 0.5317, 0.8746], ["O", 0.7768, 0.8381, 0.6892], ["O", 0.465, 0.1719, 0.6333], ["O", 0.7623, 0.8717, 0.8321], ["O", 0.3286, 0.1965, 0.9643], ["O", 0.5186, 0.8522, 0.6346], ["O", 0.3408, 0.3376, 0.9222], ["O", 0.0007, 0.0506, 0.7456], ["O", 0.8311, 0.1277, 0.9665], ["P", 0.3382, 0.838, 0.953], ["O", 0.6243, 0.3425, 0.8824], ["P", 0.6909, 0.0351, 0.7213], ["O", 0.5882, 0.8768, 0.726], ["O", 0.3409, 0.8371, 0.9235], ["P", 0.863, 0.9155, 0.8539], ["O", 0.3071, 0.2725, 0.6417], ["O", 0.6683, 0.5023, 0.6375], ["O", 0.7891, 0.4218, 0.9198], ["O", 0.6035, 0.4528, 0.8399], ["O", 0.3931, 0.2216, 0.8578], ["P", 0.6511, 0.5738, 0.6147], ["O", 0.5194, 0.8093, 0.7755], ["O", 0.1505, 0.3526, 0.9629], ["P", 0.6934, 0.2911, 0.724], ["O", 0.6883, 0.1844, 0.9364], ["Ca", 0.1897, 0.1983, 0.842], ["O", 0.5271, 0.4845, 0.5956], ["O", 0.7232, 0.3744, 0.9675], ["O", 0.4222, 0.5426, 0.8161], ["O", 0.9119, 0.2897, 0.7828], ["P", 0.6309, 0.1976, 0.8119], ["O", 0.0145, 0.4628, 0.5988], ["O", 0.9959, 0.0789, 0.6752], ["P", 0.3088, 0.5454, 0.838], ["O", 0.956, 0.2962, 0.9296], ["O", 0.8756, 0.0497, 0.789], ["P", 0.7312, 0.0483, 0.8861], ["O", 0.1847, 0.5174, 0.9235], ["O", 0.7739, 0.1958, 0.8827], ["O", 0.3464, 0.7103, 0.9648], ["O", 0.654, 0.1178, 0.6335], ["O", 0.4282, 0.3873, 0.7447], ["O", 0.2607, 0.4237, 0.8564], ["O", 0.5123, 0.1236, 0.7945], ["P", 0.8292, 0.8163, 0.9543], ["O", 0.9839, 0.2166, 0.8267], ["O", 0.597, 0.6818, 0.6267], ["O", 0.1538, 0.3389, 0.5958], ["O", 0.0169, 0.9784, 0.8504], ["O", 0.6084, 0.2219, 0.8414], ["O", 0.5732, 0.3192, 0.7181], ["Ca", 0.3878, 0.709, 0.8954], ["O", 0.2477, 0.298, 0.7973], ["O", 0.6964, 0.8148, 0.9639], ["P", 0.0232, 0.3329, 0.6095], ["O", 0.9455, 0.5294, 0.7712], ["O", 0.7805, 0.0403, 0.9195], ["O", 0.2, 0.4969, 0.8117], ["P", 0.5438, 0.7682, 0.6118], ["O", 0.0242, 0.4885, 0.9633], ["O", 0.7985, 0.0748, 0.6995], ["O", 0.6578, 0.2844, 0.5985], ["P", 0.8433, 0.3881, 0.777], ["O", 0.8329, 0.6866, 0.9644], ["O", 0.4678, 0.9729, 0.9648], ["O", 0.7223, 0.3073, 0.7555], ["O", 0.1234, 0.8229, 0.598], ["O", 0.5899, 0.7019, 0.9022], ["O", 0.4826, 0.0239, 0.5963], ["O", 0.0393, 0.3305, 0.639], ["O", 0.2108, 0.0178, 0.6308], ["O", 0.7484, 0.354, 0.8027], ["O", 0.3498, 0.6831, 0.8497], ["O", 0.9677, 0.8216, 0.6371], ["P", 0.5449, 0.3184, 0.8533], ["O", 0.3368, 0.1974, 0.5951], ["P", 0.4104, 0.3237, 0.9456], ["O", 0.306, 0.4937, 0.7167], ["O", 0.8322, 0.8113, 0.923], ["P", 0.881, 0.1751, 0.8054], ["P", 0.8704, 0.0111, 0.7586], ["O", 0.8183, 0.7794, 0.8743], ["P", 0.0666, 0.9001, 0.6159], ["O", 0.552, 0.9811, 0.6771], ["Ca", 0.179, 0.2971, 0.6733], ["P", 0.3219, 0.1719, 0.6249], ["P", 0.3889, 0.5013, 0.7399], ["P", 0.5642, 0.1525, 0.6138], ["O", 0.7273, 0.1251, 0.8145], ["O", 0.3561, 0.1284, 0.7419], ["O", 0.6599, 0.8749, 0.5941], ["P", 0.7288, 0.7182, 0.8993], ["O", 0.7178, 0.5732, 0.9029], ["O", 0.4046, 0.6824, 0.5978], ["O", 0.8893, 0.2002, 0.5978], ["O", 0.9607, 0.951, 0.9631], ["O", 0.7548, 0.8493, 0.7566], ["O", 0.7805, 0.6666, 0.5971], ["P", 0.6195, 0.9861, 0.6518], ["P", 0.094, 0.4277, 0.9449], ["O", 0.0285, 0.9899, 0.5973], ["O", 0.498, 0.4566, 0.963], ["P", 0.8208, 0.1633, 0.9379], ["O", 0.8177, 0.3571, 0.7077], ["O", 0.3353, 0.2639, 0.7005], ["P", 0.7675, 0.4712, 0.8904], ["O", 0.5398, 0.6426, 0.7413], ["O", 0.5308, 0.2844, 0.9336], ["O", 0.3218, 0.5124, 0.7676], ["O", 0.5868, 0.9306, 0.8836], ["O", 0.8475, 0.0175, 0.8749], ["P", 0.8464, 0.9802, 0.6787], ["O", 0.2039, 0.8329, 0.9645], ["P", 0.6788, 0.3194, 0.9398], ["O", 0.7811, 0.0812, 0.7478], ["O", 0.7646, 0.9951, 0.6524], ["O", 0.6146, 0.1185, 0.7226], ["P", 0.4014, 0.2508, 0.7251]]}, "structure_after_r2scan": {"lattice_angstrom": [[9.567, 5.524, 0.0], [-9.567, 5.524, 0.0], [0.0, 0.0, 50.016]], "sites_fractional": [["Ga", 0.0033, 0.4961, 0.5629], ["Ga", 0.1625, 0.8322, 0.562], ["Ga", 0.0035, 0.9978, 0.5617], ["Ga", 0.1668, 0.3326, 0.5597], ["Ga", 0.341, 0.6671, 0.5616], ["Ga", 0.3325, 0.1668, 0.5589], ["Ga", 0.5024, 0.4976, 0.5599], ["Ga", 0.6703, 0.8383, 0.558], ["Ga", 0.4992, 0.0014, 0.559], ["Ga", 0.6669, 0.3281, 0.5611], ["Ga", 0.8266, 0.6648, 0.5618], ["Ga", 0.8432, 0.171, 0.5616], ["N", 0.1709, 0.6671, 0.5505], ["N", 0.3297, 0.9976, 0.5478], ["N", 0.1659, 0.1655, 0.5475], ["N", 0.3363, 0.4999, 0.5483], ["N", 0.4997, 0.8356, 0.5473], ["N", 0.5035, 0.331, 0.5474], ["N", 0.6645, 0.6682, 0.547], ["N", 0.8401, 0.0034, 0.5483], ["N", 0.6717, 0.1648, 0.5482], ["N", 0.8344, 0.4988, 0.5504], ["N", 0.995, 0.8274, 0.5481], ["N", 0.0025, 0.3356, 0.5465], ["Ga", 0.1671, 0.6665, 0.5103], ["Ga", 0.3321, 0.9992, 0.5089], ["Ga", 0.1658, 0.1664, 0.5089], ["Ga", 0.3336, 0.5, 0.5092], ["Ga", 0.4993, 0.8333, 0.5086], ["Ga", 0.5009, 0.3331, 0.5087], ["Ga", 0.6667, 0.6667, 0.5086], ["Ga", 0.8355, 0.0017, 0.5092], ["Ga", 0.6683, 0.1668, 0.5092], ["Ga", 0.834, 0.5001, 0.5102], ["Ga", 0.999, 0.8325, 0.5094], ["Ga", 0.0001, 0.3338, 0.5087], ["N", 0.0, 0.5, 0.4962], ["N", 0.1667, 0.8333, 0.4962], ["N", 0.0, 0.0, 0.4962], ["N", 0.1667, 0.3333, 0.4962], ["N", 0.3333, 0.6667, 0.4962], ["N", 0.3333, 0.1667, 0.4962], ["N", 0.5, 0.5, 0.4962], ["N", 0.6667, 0.8333, 0.4962], ["N", 0.5, 0.0, 0.4962], ["N", 0.6667, 0.3333, 0.4962], ["N", 0.8333, 0.6667, 0.4962], ["N", 0.8333, 0.1667, 0.4962], ["Ga", 0.0, 0.5, 0.4571], ["Ga", 0.1667, 0.8333, 0.4571], ["Ga", 0.0, 0.0, 0.4571], ["Ga", 0.1667, 0.3333, 0.4571], ["Ga", 0.3333, 0.6667, 0.4571], ["Ga", 0.3333, 0.1667, 0.4571], ["Ga", 0.5, 0.5, 0.4571], ["Ga", 0.6667, 0.8333, 0.4571], ["Ga", 0.5, 0.0, 0.4571], ["Ga", 0.6667, 0.3333, 0.4571], ["Ga", 0.8333, 0.6667, 0.4571], ["Ga", 0.8333, 0.1667, 0.4571], ["N", 0.1667, 0.6667, 0.4443], ["N", 0.3333, 1.0, 0.4443], ["N", 0.1667, 0.1667, 0.4443], ["N", 0.3333, 0.5, 0.4443], ["N", 0.5, 0.8333, 0.4443], ["N", 0.5, 0.3333, 0.4443], ["N", 0.6667, 0.6667, 0.4443], ["N", 0.8333, 1.0, 0.4443], ["N", 0.6667, 0.1667, 0.4443], ["N", 0.8333, 0.5, 0.4443], ["N", 0.0, 0.8333, 0.4443], ["N", 1.0, 0.3333, 0.4443], ["Ga", 0.1667, 0.6667, 0.4052], ["Ga", 0.3333, 1.0, 0.4052], ["Ga", 0.1667, 0.1667, 0.4052], ["Ga", 0.3333, 0.5, 0.4052], ["Ga", 0.5, 0.8333, 0.4052], ["Ga", 0.5, 0.3333, 0.4052], ["Ga", 0.6667, 0.6667, 0.4052], ["Ga", 0.8333, 1.0, 0.4052], ["Ga", 0.6667, 0.1667, 0.4052], ["Ga", 0.8333, 0.5, 0.4052], ["Ga", 0.0, 0.8333, 0.4052], ["Ga", 1.0, 0.3333, 0.4052], ["N", 0.0, 0.5, 0.3924], ["N", 0.1667, 0.8333, 0.3924], ["N", 0.0, 0.0, 0.3924], ["N", 0.1667, 0.3333, 0.3924], ["N", 0.3333, 0.6667, 0.3924], ["N", 0.3333, 0.1667, 0.3924], ["N", 0.5, 0.5, 0.3924], ["N", 0.6667, 0.8333, 0.3924], ["N", 0.5, 0.0, 0.3924], ["N", 0.6667, 0.3333, 0.3924], ["N", 0.8333, 0.6667, 0.3924], ["N", 0.8333, 0.1667, 0.3924], ["Ga", 0.0, 0.5, 0.3533], ["Ga", 0.1667, 0.8333, 0.3533], ["Ga", 0.0, 0.0, 0.3533], ["Ga", 0.1667, 0.3333, 0.3533], ["Ga", 0.3333, 0.6667, 0.3533], ["Ga", 0.3333, 0.1667, 0.3533], ["Ga", 0.5, 0.5, 0.3533], ["Ga", 0.6667, 0.8333, 0.3533], ["Ga", 0.5, 0.0, 0.3533], ["Ga", 0.6667, 0.3333, 0.3533], ["Ga", 0.8333, 0.6667, 0.3533], ["Ga", 0.8333, 0.1667, 0.3533], ["N", 0.1667, 0.6667, 0.3405], ["N", 0.3333, 1.0, 0.3405], ["N", 0.1667, 0.1667, 0.3405], ["N", 0.3333, 0.5, 0.3405], ["N", 0.5, 0.8333, 0.3405], ["N", 0.5, 0.3333, 0.3405], ["N", 0.6667, 0.6667, 0.3405], ["N", 0.8333, 1.0, 0.3405], ["N", 0.6667, 0.1667, 0.3405], ["N", 0.8333, 0.5, 0.3405], ["N", 0.0, 0.8333, 0.3405], ["N", 1.0, 0.3333, 0.3405], ["H", 0.3333, 1.0, 0.3201], ["H", 0.1667, 0.1667, 0.3201], ["H", 0.3333, 0.5, 0.3201], ["H", 0.5, 0.8333, 0.3201], ["H", 0.6667, 0.6667, 0.3201], ["H", 0.6667, 0.1667, 0.3201], ["H", 0.8333, 0.5, 0.3201], ["H", 0.0, 0.8333, 0.3201], ["H", 1.0, 0.3333, 0.3201], ["Ga", 0.0027, 0.4998, 0.0], ["Ga", 0.1691, 0.8329, 0.9999], ["Ga", 0.9974, 0.9969, 0.9996], ["Ga", 0.1625, 0.3347, 0.9989], ["Ga", 0.3345, 0.6702, 0.0], ["Ga", 0.3314, 0.1678, 0.0003], ["Ga", 0.498, 0.4948, 0.999], ["Ga", 0.6658, 0.8305, 0.0007], ["Ga", 0.4968, 0.9982, 0.0005], ["Ga", 0.6696, 0.3364, 0.0027], ["Ga", 0.8333, 0.6654, 0.001], ["Ga", 0.8319, 0.163, 0.002], ["N", 0.1666, 0.6656, 0.0134], ["N", 0.3322, 0.0029, 0.0133], ["N", 0.1616, 0.1667, 0.0118], ["N", 0.3329, 0.5002, 0.0115], ["N", 0.5034, 0.8346, 0.0134], ["N", 0.5003, 0.3319, 0.0134], ["N", 0.6629, 0.661, 0.0129], ["N", 0.8325, 0.9969, 0.0135], ["N", 0.665, 0.1657, 0.0126], ["N", 0.8385, 0.5031, 0.0134], ["N", 0.0024, 0.8333, 0.0127], ["N", 0.9966, 0.331, 0.0134], ["Ga", 0.1667, 0.6667, 0.0519], ["Ga", 0.3329, 0.0005, 0.0519], ["Ga", 0.1654, 0.1667, 0.0513], ["Ga", 0.3334, 0.5003, 0.0511], ["Ga", 0.5006, 0.8334, 0.052], ["Ga", 0.4995, 0.3333, 0.0522], ["Ga", 0.6656, 0.6654, 0.0518], ["Ga", 0.8334, 0.9992, 0.0522], ["Ga", 0.6659, 0.1659, 0.0521], ["Ga", 0.8352, 0.5014, 0.0523], ["Ga", 0.0011, 0.8337, 0.0517], ["Ga", 0.0001, 0.3335, 0.0521], ["N", 0.0, 0.5, 0.0647], ["N", 0.1667, 0.8333, 0.0647], ["N", 0.0, 0.0, 0.0647], ["N", 0.1667, 0.3333, 0.0647], ["N", 0.3333, 0.6667, 0.0647], ["N", 0.3333, 0.1667, 0.0647], ["N", 0.5, 0.5, 0.0647], ["N", 0.6667, 0.8333, 0.0647], ["N", 0.5, 0.0, 0.0647], ["N", 0.6667, 0.3333, 0.0647], ["N", 0.8333, 0.6667, 0.0647], ["N", 0.8333, 0.1667, 0.0647], ["Ga", 0.0, 0.5, 0.1039], ["Ga", 0.1667, 0.8333, 0.1039], ["Ga", 0.0, 0.0, 0.1039], ["Ga", 0.1667, 0.3333, 0.1039], ["Ga", 0.3333, 0.6667, 0.1039], ["Ga", 0.3333, 0.1667, 0.1039], ["Ga", 0.5, 0.5, 0.1039], ["Ga", 0.6667, 0.8333, 0.1039], ["Ga", 0.5, 0.0, 0.1039], ["Ga", 0.6667, 0.3333, 0.1039], ["Ga", 0.8333, 0.6667, 0.1039], ["Ga", 0.8333, 0.1667, 0.1039], ["N", 0.1667, 0.6667, 0.1167], ["N", 0.3333, 1.0, 0.1167], ["N", 0.1667, 0.1667, 0.1167], ["N", 0.3333, 0.5, 0.1167], ["N", 0.5, 0.8333, 0.1167], ["N", 0.5, 0.3333, 0.1167], ["N", 0.6667, 0.6667, 0.1167], ["N", 0.8333, 1.0, 0.1167], ["N", 0.6667, 0.1667, 0.1167], ["N", 0.8333, 0.5, 0.1167], ["N", 0.0, 0.8333, 0.1167], ["N", 1.0, 0.3333, 0.1167], ["Ga", 0.1667, 0.6667, 0.1558], ["Ga", 0.3333, 1.0, 0.1558], ["Ga", 0.1667, 0.1667, 0.1558], ["Ga", 0.3333, 0.5, 0.1558], ["Ga", 0.5, 0.8333, 0.1558], ["Ga", 0.5, 0.3333, 0.1558], ["Ga", 0.6667, 0.6667, 0.1558], ["Ga", 0.8333, 1.0, 0.1558], ["Ga", 0.6667, 0.1667, 0.1558], ["Ga", 0.8333, 0.5, 0.1558], ["Ga", 0.0, 0.8333, 0.1558], ["Ga", 1.0, 0.3333, 0.1558], ["N", 0.0, 0.5, 0.1686], ["N", 0.1667, 0.8333, 0.1686], ["N", 0.0, 0.0, 0.1686], ["N", 0.1667, 0.3333, 0.1686], ["N", 0.3333, 0.6667, 0.1686], ["N", 0.3333, 0.1667, 0.1686], ["N", 0.5, 0.5, 0.1686], ["N", 0.6667, 0.8333, 0.1686], ["N", 0.5, 0.0, 0.1686], ["N", 0.6667, 0.3333, 0.1686], ["N", 0.8333, 0.6667, 0.1686], ["N", 0.8333, 0.1667, 0.1686], ["Ga", 0.0, 0.5, 0.2077], ["Ga", 0.1667, 0.8333, 0.2077], ["Ga", 0.0, 0.0, 0.2077], ["Ga", 0.1667, 0.3333, 0.2077], ["Ga", 0.3333, 0.6667, 0.2077], ["Ga", 0.3333, 0.1667, 0.2077], ["Ga", 0.5, 0.5, 0.2077], ["Ga", 0.6667, 0.8333, 0.2077], ["Ga", 0.5, 0.0, 0.2077], ["Ga", 0.6667, 0.3333, 0.2077], ["Ga", 0.8333, 0.6667, 0.2077], ["Ga", 0.8333, 0.1667, 0.2077], ["N", 0.1667, 0.6667, 0.2205], ["N", 0.3333, 1.0, 0.2205], ["N", 0.1667, 0.1667, 0.2205], ["N", 0.3333, 0.5, 0.2205], ["N", 0.5, 0.8333, 0.2205], ["N", 0.5, 0.3333, 0.2205], ["N", 0.6667, 0.6667, 0.2205], ["N", 0.8333, 1.0, 0.2205], ["N", 0.6667, 0.1667, 0.2205], ["N", 0.8333, 0.5, 0.2205], ["N", 0.0, 0.8333, 0.2205], ["N", 1.0, 0.3333, 0.2205], ["H", 0.3333, 1.0, 0.2409], ["H", 0.1667, 0.1667, 0.2409], ["H", 0.3333, 0.5, 0.2409], ["H", 0.5, 0.8333, 0.2409], ["H", 0.6667, 0.6667, 0.2409], ["H", 0.6667, 0.1667, 0.2409], ["H", 0.8333, 0.5, 0.2409], ["H", 0.0, 0.8333, 0.2409], ["H", 1.0, 0.3333, 0.2409], ["P", 0.543, 0.7954, 0.7471], ["P", 0.2698, 0.4458, 0.7911], ["O", 0.8544, 0.5432, 0.8721], ["O", 0.7744, 0.8507, 0.6915], ["O", 0.4636, 0.1675, 0.6332], ["O", 0.7311, 0.8727, 0.8331], ["O", 0.3164, 0.1973, 0.9646], ["O", 0.5215, 0.8525, 0.6347], ["O", 0.3266, 0.3355, 0.9222], ["O", 0.9583, 0.0299, 0.7471], ["O", 0.8158, 0.1278, 0.9654], ["P", 0.3381, 0.8413, 0.9527], ["O", 0.5934, 0.3459, 0.8822], ["P", 0.677, 0.0487, 0.7171], ["O", 0.5638, 0.8921, 0.7208], ["O", 0.3421, 0.8436, 0.9231], ["P", 0.844, 0.9229, 0.8526], ["O", 0.3153, 0.2821, 0.6405], ["O", 0.6623, 0.4944, 0.6374], ["O", 0.7669, 0.4378, 0.9185], ["O", 0.5605, 0.4416, 0.8383], ["O", 0.3607, 0.2095, 0.8581], ["P", 0.6479, 0.5689, 0.6149], ["O", 0.4577, 0.8037, 0.7679], ["O", 0.1429, 0.3549, 0.9628], ["P", 0.6968, 0.3148, 0.7231], ["O", 0.6848, 0.1991, 0.935], ["Ca", 0.1701, 0.1925, 0.837], ["O", 0.5235, 0.4832, 0.5956], ["O", 0.7141, 0.3837, 0.9668], ["O", 0.4026, 0.5437, 0.809], ["O", 0.8811, 0.2831, 0.7829], ["P", 0.6087, 0.1935, 0.8131], ["O", 0.0151, 0.4635, 0.5987], ["O", 0.9973, 0.0845, 0.6755], ["P", 0.2956, 0.5441, 0.8329], ["O", 0.9499, 0.3016, 0.9295], ["O", 0.8175, 0.0336, 0.788], ["P", 0.7332, 0.0753, 0.8841], ["O", 0.177, 0.5223, 0.9236], ["O", 0.7811, 0.2246, 0.8823], ["O", 0.3449, 0.7134, 0.9646], ["O", 0.6571, 0.1184, 0.6324], ["O", 0.4203, 0.4047, 0.7404], ["O", 0.2519, 0.4216, 0.8506], ["O", 0.4964, 0.1087, 0.7949], ["P", 0.8256, 0.8193, 0.9544], ["O", 0.9695, 0.205, 0.8232], ["O", 0.5961, 0.6786, 0.6271], ["O", 0.153, 0.3382, 0.5958], ["O", 0.9937, 0.9761, 0.8466], ["O", 0.579, 0.2193, 0.8419], ["O", 0.5818, 0.3496, 0.7161], ["Ca", 0.3972, 0.7526, 0.8886], ["O", 0.2238, 0.2961, 0.7917], ["O", 0.6928, 0.8174, 0.9639], ["P", 0.0225, 0.3329, 0.6094], ["O", 0.9225, 0.5295, 0.7735], ["O", 0.771, 0.0518, 0.9175], ["O", 0.179, 0.4956, 0.8076], ["P", 0.5453, 0.7665, 0.6121], ["O", 0.0154, 0.4897, 0.9634], ["O", 0.7987, 0.0902, 0.6979], ["O", 0.6544, 0.2839, 0.5981], ["P", 0.8174, 0.3861, 0.7778], ["O", 0.8303, 0.69, 0.9642], ["O", 0.4679, 0.9763, 0.9645], ["O", 0.7038, 0.3107, 0.7549], ["O", 0.1373, 0.836, 0.5981], ["O", 0.5863, 0.7395, 0.9035], ["O", 0.4834, 0.0229, 0.5959], ["O", 0.0365, 0.3296, 0.6388], ["O", 0.2067, 0.0239, 0.6322], ["O", 0.7186, 0.3498, 0.8028], ["O", 0.3399, 0.6825, 0.8446], ["O", 0.9703, 0.8143, 0.6363], ["P", 0.5101, 0.3115, 0.8532], ["O", 0.3358, 0.1906, 0.5949], ["P", 0.3974, 0.323, 0.9455], ["O", 0.2648, 0.4673, 0.7115], ["O", 0.8258, 0.8125, 0.9231], ["P", 0.8541, 0.1685, 0.8049], ["P", 0.8251, 0.9988, 0.7579], ["O", 0.8053, 0.7947, 0.8748], ["P", 0.07, 0.9024, 0.6162], ["O", 0.5558, 0.9897, 0.6761], ["Ca", 0.182, 0.3033, 0.6727], ["P", 0.3236, 0.1743, 0.625], ["P", 0.3569, 0.4981, 0.7345], ["P", 0.5635, 0.1514, 0.6134], ["O", 0.7147, 0.135, 0.8189], ["O", 0.3754, 0.1539, 0.7411], ["O", 0.6621, 0.8716, 0.5943], ["P", 0.7145, 0.734, 0.8995], ["O", 0.6779, 0.5781, 0.9009], ["O", 0.4063, 0.6826, 0.5978], ["O", 0.8889, 0.2008, 0.5975], ["O", 0.9573, 0.9543, 0.9629], ["O", 0.7009, 0.8412, 0.7547], ["O", 0.7773, 0.6607, 0.5971], ["P", 0.6237, 0.9888, 0.6511], ["P", 0.088, 0.4319, 0.9448], ["O", 0.026, 0.9881, 0.5977], ["O", 0.4872, 0.4569, 0.9626], ["P", 0.8122, 0.1707, 0.9371], ["O", 0.83, 0.3873, 0.7097], ["O", 0.3393, 0.2654, 0.6975], ["P", 0.7336, 0.4795, 0.8892], ["O", 0.4922, 0.6512, 0.7328], ["O", 0.5159, 0.2815, 0.9338], ["O", 0.2865, 0.5057, 0.7618], ["O", 0.5866, 0.965, 0.8796], ["O", 0.8445, 0.039, 0.8725], ["P", 0.8473, 0.9897, 0.6799], ["O", 0.2036, 0.8368, 0.964], ["P", 0.6681, 0.3293, 0.9391], ["O", 0.7535, 0.0822, 0.7452], ["O", 0.7667, 0.9955, 0.6521], ["O", 0.6146, 0.145, 0.7173], ["P", 0.4097, 0.2684, 0.7228]]}, "definitions": "The barrier for holes is the channel's valence edge less the insulator's, and that for electrons is the insulator's conduction edge less the channel's. By our own rule, the glass's valence edge passes over one filled level for every 20 anions, which in oxides usually puts it 0.2 to 0.7 eV under the highest, and with nitrogen can put it further. Its conduction edge passes over up to as many empty levels that are spread over fewer than ten atoms.", "run_times": ["r²SCAN and HSE06 on the channel's crystal (4 atoms): 11 s on 16 vCPUs (Intel Xeon).", "melt, quench and vibrations of the glass with PET-MAD, 6 runs (111 atoms): 1,485 to 1,646 s each on 4 vCPUs (Intel Xeon).", "r²SCAN relaxation of the glass in the DFT code, 6 runs (111 atoms): 611 to 1,165 s each on 16 vCPUs (Intel Xeon).", "levels of the glass in the DFT code, once with HSE06 and twice with dielectric-dependent PBE0, 6 runs (111 atoms): 354 to 525 s each on 16 vCPUs (Intel Xeon).", "melt and quench of the insulator on the channel with PET-MAD, 10 runs (288 atoms): 672 to 2,153 s each on 16 vCPUs (AMD EPYC, Intel Xeon).", "r²SCAN relaxation of the stack in the DFT code, 10 runs (378 atoms): 727 to 1,660 s each on 16 vCPUs (Intel Xeon)."]}